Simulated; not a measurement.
{"formula": "BiCdO2Cl", "space_group": "P2_1/m", "property": "relaxed structure and ground state", "method": {"name": "r²SCAN+rVV10", "program": "dft", "spin_orbit_shift_from": {"band gap": "r²SCAN+rVV10+SOC", "formation energy": "r²SCAN+rVV10+SOC"}, "in_general": "The crystal is relaxed with density functional theory in a plane-wave PAW code, using r²SCAN+rVV10, with spin. That is r²SCAN, a meta-GGA functional, with the nonlocal rVV10 term for dispersion forces. DFT starts from a learned potential's guess (PET-MAD or PET-OMat) where that lies near the starting structure, and from the starting structure too where the guess goes far. A few collinear magnetic orders are tried wherever a moment survives, and the relaxation keeps the starting symmetry unless such an order lowers it. All this is at 0 K, for perfectly ordered crystals, without zero-point energy, spin–orbit coupling or a Hubbard U."}, "structure": {"cell": {"a": 6.035, "b": 4.132, "c": 7.586, "beta": 101.66}, "sites": [["Bi", "2e", 0.193, 0.25, 0.406], ["Cd", "2e", 0.1616, 0.25, 0.9083], ["O", "2e", 0.956, 0.25, 0.5921], ["O", "2e", 0.9876, 0.25, 0.1467], ["Cl", "2e", 0.5448, 0.25, 0.8171]], "relaxed_in": "r²SCAN+rVV10", "starting_structure": "a measured one from the Crystallography Open Database", "before_relaxation": {"space_group": "P2_1/m", "cell": {"a": 6.059, "b": 4.14, "c": 7.588, "beta": 101.53}, "sites": [["Bi", "2e", 0.1899, 0.25, 0.4046], ["Cd", "2e", 0.1637, 0.25, 0.9092], ["O", "2e", 0.945, 0.25, 0.6], ["O", "2e", 0.987, 0.25, 0.136], ["Cl", "2e", 0.536, 0.25, 0.8182]]}}, "values": {"volume_Å3_per_atom": 18.53, "density_g_per_cm3": 6.97, "formation_energy_eV_per_atom": -1.435, "cohesive_energy_eV_per_atom": 3.61, "band_gap_eV": 3.47, "least_direct_gap_eV": 3.57, "formation_energy_with_spin_orbit_eV_per_atom": -1.353, "band_gap_with_spin_orbit_eV": 3.37, "magnetic_order": "none"}, "measured": ["Measured at 293 K: a = 6.059 Å, b = 4.140 Å, c = 7.588 Å and β = 101.53° (Kirik et al., Acta Crystallographica C, 2001; COD 2012362). The relaxed volume is 0.7% smaller. In the measured cell, the relaxed fractional coordinates put every atom within 0.10 Å of its measured place."], "notes_on_the_results": {"notes": ["Relaxed BiCdO₂Cl: space group P2_1/m, 10 atoms in the primitive cell, 18.53 Å³ per atom, 6.97 g/cm³", "Neighbours: Bi has 4 O (1 at 2.10, 1 at 2.20 and 2 at 2.25 Å) and 3 Cl (2 at 3.27 and 1 at 3.40 Å). Cd has 4 O (2 at 2.26, 1 at 2.27 and 1 at 2.47 Å) and 3 Cl (1 at 2.54 and 2 at 3.20 Å) [1 more Cl at 3.65 Å]. O1 has 3 Bi (1 at 2.20 and 2 at 2.25 Å) and 1 Cd at 2.47 Å. O2 has 1 Bi at 2.10 Å and 3 Cd (2 at 2.26 and 1 at 2.27 Å). Cl has 3 Cd (1 at 2.54 and 2 at 3.20 Å) and 3 Bi (2 at 3.27 and 1 at 3.40 Å). The shortest Cd–Cd distance is 3.33 Å, Bi–Cd 3.53 Å and Bi–Bi 3.62 Å.", "The strongest bonds, judged by their lengths, form layers, but the longer bonds between those, of which the shortest is Cd–Cl at 3.20 Å, add up to enough for the network to count as three-dimensional. They wouldn't if all were about 0.1 Å longer, so calling it three-dimensional says little about how firmly the layers hold.", "Formation energy: −1.435 eV per atom, from rhombohedral Bi (space group R-3m), hcp Cd (space group P6_3/mmc), O₂ molecules and Cl₂ molecules.", "Magnetism: no moments survive from a start with parallel spins.", "Band gap (r²SCAN+rVV10): 3.47 eV, indirect, from a point near k = (0.19, 0, 0.23) to the zone-boundary point k = (0, 0, 0.5). At their nearest, the two edges' k-points lie 0.28 Å⁻¹ apart. The least direct gap is 3.57 eV, at the zone-boundary point k = (0, 0, 0.5). Here k is in the reciprocal axes of the conventional cell.", "Band gap in r²SCAN+rVV10, with spin–orbit coupling: 3.37 eV, against 3.47 eV without it. With it the least direct gap is 3.49 eV.", "In r²SCAN+rVV10 the coupling raises the formation energy by 0.082 eV per atom, to −1.353."]}, "run_times": {"this_calculation": ["r²SCAN+rVV10 single point, 2 runs (10 atoms): 7 s (36 k-points) and 12 s (48 k-points, spin-polarised) on 4 vCPUs (Intel Xeon).", "r²SCAN+rVV10 relaxation, 2 runs (10 atoms): 9 s (200 k-points, 2 steps) and 11 s (48 k-points, 8 steps) on 16 vCPUs (Intel Xeon).", "r²SCAN+rVV10 single point with band energies (10 atoms, 48 k-points, bands at 121 k-points): 18 s on 16 vCPUs (Intel Xeon).", "r²SCAN+rVV10 single point with band energies (10 atoms, 48 k-points, bands at 41 k-points): 13 s on 4 vCPUs (Intel Xeon).", "r²SCAN+rVV10+SOC single point with band energies (10 atoms, 36 k-points, bands at 13 k-points): 9 s on 16 vCPUs (Intel Xeon).", "Together these used 15 vCPU-minutes."]}}